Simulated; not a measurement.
{"material": "P6₃/mmc MnBi(10-10) on Pnma ZrGe(010)", "family": "joints between two conductors", "design": {"substrate": "ZrGe", "film": "MnBi", "fit": 1}, "method": "One abrupt interface between two stoichiometric slabs in vacuum, at 0 K, with the film strained to the substrate. Indices are on the axes of each space group's standard setting. Each crystal was relaxed beforehand in r²SCAN+rVV10 in VASP. The learned potential PET-MAD ranked its faces and endings, and with D3 chose the arrangement, and but for magnetic metals and some other magnets set the film's thinning and inner displacements and each slab's far face, which DFT holds as they are. r²SCAN+rVV10 in our DFT code (PAW, 480 eV, dipole correction) relaxed up to 6 Å on each side of the interface, and the same atoms of each slab alone, for up to three pairs of endings. The values are those of the pair with the highest work of separation less the cost of its two cuts, which is the potential's less what the bare slabs gain in DFT.", "check_against_measurements": {"summary": "The works were compared with published values for 30 pairs. The 6 pairs of solid elements, whose values rest on estimated surface energies, were 0.27 J/m² off (root mean square), but the 24 of a metal on a carbide, nitride or boride, mostly measured as liquid drops and then raised by 28% (the median by which the solid metals' calculated surface energies exceed their liquids' measured surface tensions), were 1.3 J/m² too high on average, and their differences hardly beat predicting none (1.15 against 1.26 J/m²). The work functions of 41 faces, nearly all of elements, were 0.31 eV off, and 0.11 eV too low on average. Works between other compounds, and the distance, are unchecked. About a fifth of the library was added after this comparison: most of its magnets, ordered alloys and semimetals, every crystal of over 24 atoms, and those with Pr, Nd or a noble gas.", "properties": {"work of separation": {"bar": "missed, with an error in a change of 1.18 J/m², against a bar of 0.45 and 1.44 for predicting no change", "least_change_taken_as_resolved": "1.45 J/m²"}, "contact potential": {"bar": "missed, with an error in a change of 0.41 eV, against a bar of 0.30 and 0.82 for predicting no change", "least_change_taken_as_resolved": "0.45 eV"}}}, "warnings": ["r²SCAN often makes a magnetic metal's moments too large, as it may MnBi's.", "Nothing tests how far the two crystals would react in time, or whether this interface could be grown. Other faces, endings or oxygen contents can give very different values."], "caution": "Some of these results are doubtful; see the notes after them.", "substrate": {"formula": "ZrGe", "space_group": "Pnma", "lattice_lengths_A": [7.081, 3.903, 5.399], "face": "(010)", "cells_in_the_ending": 1, "outer_planes_before_relaxing": "ZrGe, Zr₂Ge₂ at 2.0 Å (the cut goes through a plane of Zr₂Ge₂, and leaves it partly filled, with ZrGe)", "on_the_relaxed_bare_face": "each element's outermost atom lies at a depth of 0.0 Å for Ge and 0.3 Å for Zr", "bare_work_function_eV": 3.74}, "film": {"formula": "MnBi", "space_group": "P6_3/mmc", "lattice_lengths_A": [4.28, 4.28, 5.998], "face": "(10-10)", "cells_in_the_ending": 1, "outer_planes_before_relaxing": "Bi, Mn₂ at 1.2 Å, Bi at 2.5 Å", "on_the_relaxed_bare_face": "each element's outermost atom lies at a depth of 0.0 Å for Bi and 1.3 Å for Mn", "note": "The lattice lengths are the unstrained crystal's, and the bare levels the strained film's.", "bare_work_function_eV": 4.42}, "fit": "3 cells of MnBi(10-10) on 2 of ZrGe(010), with [1-21-3] along [100], in 76.5 Å² and 96 atoms; the film is strained by +3.3% and −3.9% in the plane and +0.3% along its normal", "values": {"work_of_separation_J_per_m2": 1.6, "shortest_distance_across_A": 2.57, "contact_potential_eV": 0.68}, "standard_errors": {"work_of_separation_J_per_m2": 0.1, "contact_potential_eV": 0.1, "shortest_distance_across_A": 0.02}, "definitions": {"work_of_separation_J_per_m2": "The energy to part the interface into two relaxed slabs, with the film still strained.", "shortest_distance_across_A": "The shortest distance between an atom of the substrate and one of the film.", "contact_potential_eV": "The film's work function less the substrate's, on the bare faces that join.", "standard_errors": "Rough allowances for tied endings, a field in a slab, charge in r²SCAN's bands or a semimetal's gap on the k-mesh. They aren't statistical, and leave out the method's own error."}, "search": ["the learned potential PET-MAD, with D3's dispersion, relaxed 30 placings of 2 pairs of endings, and has a work of separation of 1.84 J/m² for this one", "ZrGe ends, before relaxing and in one cell of its face, in ZrGe, Zr₂Ge₂ at 2.0 Å (the cut goes through a plane of Zr₂Ge₂, and leaves it partly filled, with ZrGe)", "MnBi ends, before relaxing and in one cell of its face, in Bi, Mn₂ at 1.2 Å, Bi at 2.5 Å", "the potential has no spin, and was given Ti in place of Mn", "in the search, magnetic MnBi kept its bulk's structure throughout"], "other_endings": ["in the same DFT with ZrGe ending in Zr₂Ge₂, Zr₂Ge₂ at 2.0 Å, which ranks 0.03 J/m² behind: contact potential +0.87 eV and work of separation 1.40 J/m², with a bare work function of 3.55 eV for ZrGe and Mn–Ge nearest across (its joined cell's furthest atom, of Ge, moved 2.01 Å; less sure, for a rearranged joined cell)", "another pair of endings ties with the first, in this ranking or in the potential's alone, so its values could have come first"], "bonding": "shortest distance across 2.57 Å (Mn–Ge, the film's atom first); contacts within 1.17 times their covalent radii and 0.7 Å of both atoms' shortest: Mn–Ge 5.2 per nm² at 2.57–2.70 Å, Bi–Zr 11.8 per nm² at 2.84–3.40 Å, Mn–Zr 5.2 per nm² at 2.89–3.07 Å", "magnetism": ["bulk MnBi is ferromagnetic, with 4.0 µB on Mn and 3.9 µB for each formula unit, which came lowest from 6 collinear starts in VASP's r²SCAN before it was relaxed, by 113 meV for each magnetic atom; longer and non-collinear orders weren't tried, and the real crystal's may differ", "in our DFT code's spheres, which differ from VASP's, its magnetic atoms nearest the interface have 3.8 to 4.1 µB on Mn, against 4.1 µB on Mn at the bare face; inside the slab they have 4.0 µB on Mn", "with spins started as in the bulk, the joined cell has 92.7 µB, and its parts 93.6"], "moments_of_the_structures_atoms_bohr_magnetons": [-0.01, -0.0, -0.0, -0.0, -0.0, -0.0, 0.0, -0.0, -0.0, 0.0, 0.0, 0.0, 0.0, -0.0, 0.0, -0.01, -0.0, -0.0, 0.03, -0.0, 0.02, 0.01, -0.18, -0.06, 0.0, -0.0, 0.0, -0.0, 0.0, 0.0, 0.0, -0.0, 0.0, 0.0, -0.0, 0.0, -0.0, -0.0, -0.0, -0.02, -0.0, -0.0, 0.03, 0.03, -0.0, -0.0, -0.15, -0.05, -0.22, 4.17, 4.16, -0.15, -0.15, 4.02, 4.02, -0.16, -0.15, 4.04, 4.05, -0.17, -0.17, 3.86, 3.99, -0.07, -0.22, 4.17, 4.17, -0.15, -0.15, 4.02, 4.02, -0.16, -0.16, 4.02, 4.06, -0.15, -0.17, 4.06, 3.94, -0.03, -0.22, 4.16, 4.16, -0.15, -0.15, 4.02, 4.02, -0.16, -0.15, 4.01, 3.99, -0.16, -0.14, 3.92, 3.76, -0.15], "structure": {"cell_A": [[0.0, 7.081, 0.0], [-10.799, 0.0, 0.0], [0.0, 0.0, 40.32]], "symbols": "Zr Ge Zr Zr Ge Ge Zr Zr Ge Ge Zr Zr Ge Ge Zr Zr Ge Ge Zr Zr Ge Ge Zr Ge Zr Ge Zr Zr Ge Ge Zr Zr Ge Ge Zr Zr Ge Ge Zr Zr Ge Ge Zr Zr Ge Ge Zr Ge Bi Mn Mn Bi Bi Mn Mn Bi Bi Mn Mn Bi Bi Mn Mn Bi Bi Mn Mn Bi Bi Mn Mn Bi Bi Mn Mn Bi Bi Mn Mn Bi Bi Mn Mn Bi Bi Mn Mn Bi Bi Mn Mn Bi Bi Mn Mn Bi", "substrate_atoms": 48, "positions_from_the_learned_potential_A": [[-0.64, 5.91, 7.29], [-3.37, 6.61, 6.96], [-4.7, 1.21, 9.03], [-3.34, 4.78, 9.07], [-1.96, 0.56, 8.79], [-0.72, 3.72, 8.77], [-0.7, 5.81, 10.84], [-2.01, 2.3, 10.89], [-3.49, 6.74, 10.91], [-4.6, 3.22, 10.89], [-4.69, 1.25, 12.83], [-3.41, 4.79, 12.83], [-1.88, 0.34, 12.83], [-0.82, 3.88, 12.83], [-0.63, 5.84, 14.63], [-2.01, 2.24, 14.78], [-3.57, 6.75, 14.83], [-4.63, 3.19, 14.78], [-4.75, 1.33, 16.79], [-3.47, 4.7, 16.76], [-1.83, 7.04, 16.69], [-0.75, 4.07, 16.59], [-1.67, 2.13, 18.07], [-3.46, 6.76, 18.72], [-6.03, 5.91, 7.29], [-8.77, 6.61, 6.96], [-10.1, 1.21, 9.03], [-8.73, 4.78, 9.07], [-7.36, 0.56, 8.79], [-6.12, 3.72, 8.77], [-6.1, 5.81, 10.84], [-7.41, 2.3, 10.89], [-8.89, 6.74, 10.91], [-10.0, 3.22, 10.89], [-10.09, 1.25, 12.83], [-8.81, 4.79, 12.83], [-7.28, 0.34, 12.83], [-6.22, 3.88, 12.83], [-6.14, 5.81, 14.87], [-7.38, 2.28, 14.81], [-8.84, 6.77, 14.78], [-9.92, 3.24, 14.75], [-10.1, 1.26, 16.54], [-8.76, 4.87, 16.74], [-7.38, 0.31, 17.0], [-6.15, 3.84, 16.9], [-8.02, 2.53, 18.65], [-10.49, 4.07, 18.85], [-10.72, 4.24, 33.35], [-2.62, 4.24, 32.12], [-0.82, 6.6, 32.12], [-1.72, 1.88, 30.88], [-1.72, 5.42, 29.64], [-4.42, 5.42, 28.4], [-2.62, 0.7, 28.4], [-10.72, 0.7, 27.16], [-10.72, 4.24, 25.92], [-2.62, 4.24, 24.68], [-0.82, 6.6, 24.68], [-1.72, 1.88, 23.44], [-1.72, 5.42, 22.2], [-0.82, 3.06, 20.96], [-9.82, 5.42, 20.96], [-10.72, 0.7, 19.72], [-3.52, 6.6, 33.35], [-6.22, 6.6, 32.12], [-4.42, 1.88, 32.12], [-5.32, 4.24, 30.88], [-5.32, 0.7, 29.64], [-8.02, 0.7, 28.4], [-6.22, 3.06, 28.4], [-3.52, 3.06, 27.16], [-3.52, 6.6, 25.92], [-6.22, 6.6, 24.68], [-4.42, 1.88, 24.68], [-5.32, 4.24, 23.44], [-5.32, 0.7, 22.2], [-4.42, 5.42, 20.96], [-2.62, 0.7, 20.96], [-3.52, 3.06, 19.72], [-7.12, 1.88, 33.35], [-9.82, 1.88, 32.12], [-8.02, 4.24, 32.12], [-8.92, 6.6, 30.88], [-8.92, 3.06, 29.64], [-0.82, 3.06, 28.4], [-9.82, 5.42, 28.4], [-7.12, 5.42, 27.16], [-7.12, 1.88, 25.92], [-9.82, 1.88, 24.68], [-8.02, 4.24, 24.68], [-8.92, 6.6, 23.44], [-8.92, 3.06, 22.2], [-8.02, 0.7, 20.96], [-6.22, 3.06, 20.96], [-7.12, 5.42, 19.72]], "relaxed_positions_A": [[-0.64, 5.91, 7.29], [-3.37, 6.61, 6.96], [-4.7, 1.21, 9.03], [-3.34, 4.78, 9.07], [-1.96, 0.56, 8.79], [-0.72, 3.72, 8.77], [-0.7, 5.81, 10.84], [-2.01, 2.3, 10.89], [-3.49, 6.74, 10.91], [-4.6, 3.22, 10.89], [-4.69, 1.25, 12.83], [-3.41, 4.79, 12.83], [-1.88, 0.34, 12.83], [-0.82, 3.88, 12.83], [-0.68, 5.84, 14.73], [-2.0, 2.29, 14.78], [-3.53, 6.75, 14.81], [-4.6, 3.22, 14.79], [-4.73, 1.29, 16.7], [-3.45, 4.79, 16.76], [-1.79, 7.25, 16.75], [-0.81, 4.03, 16.77], [-1.88, 2.2, 18.48], [-3.38, 6.79, 18.68], [-6.03, 5.91, 7.29], [-8.77, 6.61, 6.96], [-10.1, 1.21, 9.03], [-8.73, 4.78, 9.07], [-7.36, 0.56, 8.79], [-6.12, 3.72, 8.77], [-6.1, 5.81, 10.84], [-7.41, 2.3, 10.89], [-8.89, 6.74, 10.91], [-10.0, 3.22, 10.89], [-10.09, 1.25, 12.83], [-8.81, 4.79, 12.83], [-7.28, 0.34, 12.83], [-6.22, 3.88, 12.83], [-6.13, 5.83, 14.8], [-7.4, 2.29, 14.76], [-8.9, 6.79, 14.82], [-9.97, 3.28, 14.79], [-10.07, 1.37, 16.67], [-8.75, 4.86, 16.77], [-7.29, 0.27, 16.86], [-6.15, 3.9, 16.76], [-7.56, 2.33, 18.59], [-10.2, 3.58, 18.77], [-10.69, 4.19, 33.37], [-2.59, 4.19, 32.13], [-0.79, 6.56, 32.13], [-1.69, 1.83, 30.89], [-1.69, 5.38, 29.65], [-4.39, 5.38, 28.41], [-2.59, 0.65, 28.41], [-10.69, 0.65, 27.17], [-10.69, 4.19, 25.94], [-2.58, 4.21, 24.64], [-0.82, 6.52, 24.63], [-1.71, 1.82, 23.42], [-1.66, 5.3, 22.08], [-0.61, 2.86, 20.98], [-9.72, 5.21, 20.87], [-10.27, 0.51, 19.55], [-3.49, 6.56, 33.37], [-6.19, 6.56, 32.13], [-4.39, 1.83, 32.13], [-5.29, 4.19, 30.89], [-5.29, 0.65, 29.65], [-7.99, 0.65, 28.41], [-6.19, 3.01, 28.41], [-3.49, 3.01, 27.17], [-3.49, 6.56, 25.94], [-6.19, 6.58, 24.68], [-4.4, 1.86, 24.67], [-5.24, 4.28, 23.42], [-5.24, 0.66, 22.19], [-4.29, 5.41, 20.72], [-2.55, 0.71, 20.89], [-4.5, 2.9, 19.3], [-7.09, 1.83, 33.37], [-9.79, 1.83, 32.13], [-7.99, 4.19, 32.13], [-8.89, 6.56, 30.89], [-8.89, 3.01, 29.65], [-0.79, 3.01, 28.41], [-9.79, 5.38, 28.41], [-7.09, 5.38, 27.17], [-7.09, 1.83, 25.94], [-9.82, 1.8, 24.74], [-7.97, 4.19, 24.72], [-8.91, 6.5, 23.47], [-8.9, 2.97, 22.35], [-7.91, 0.63, 21.13], [-6.41, 3.07, 21.21], [-7.1, 5.4, 19.68]], "largest_force_eV_per_A": 0.062}, "notes_on_the_results": {"warnings": ["The joined cell has rearranged, moving an atom of Ge in ZrGe by 3.8 Å, and another search could end elsewhere."]}, "run_times": ["structure search with the learned potential PET-MAD and D3 (96 atoms): 246 s on 16 vCPUs (AMD EPYC).", "r²SCAN+rVV10 relaxation of a slab in our DFT code, 5 runs (48 to 96 atoms): 54 to 2,081 s each on 16 vCPUs (Intel Xeon).", "r²SCAN+rVV10 single point of a slab in our DFT code (96 atoms): 520 s on 60 vCPUs (AMD EPYC).", "r²SCAN+rVV10 single point of a slab in our DFT code, 3 runs (48 atoms): 69 to 318 s each on 16 vCPUs (Intel Xeon).", "r²SCAN+rVV10 single point of a slab in our DFT code (96 atoms): 1,208 s on 60 vCPUs (AMD EPYC)."]}